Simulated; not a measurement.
{"formula": "Mg4Ag4Zn3", "space_group": "I4/mmm", "property": "plasma frequency and Fermi velocity", "method": {"name": "r²SCAN", "program": "The DFT code and BoltzTraP2 26.3.1", "known_error": "In our tests on 28 metals, its plasma frequencies missed the measured ones by 13% in the median and were mostly too high, most of all in the magnets Fe and FeSn, at 1.7 and 2.6 times the measured."}, "notes": ["BoltzTraP2 interpolated the bands from 1316 irreducible k-points. The sums over the Fermi surface are at 300 K, without spin–orbit coupling. The plasma frequency is Drude's, unscreened. All electrons are taken to have one mean free path λ, which isn't calculated. Correlations that make electrons heavier are left out."], "values": {"plasma_frequency_eV": 7.12, "rms_fermi_velocity_1e5_m_per_s": 11.2, "resistivity_times_mean_free_path_1e-16_ohm_m2": 11.5, "lowest_plasma_frequency_eV": 6.46, "highest_plasma_frequency_eV": 7.43, "resistivity_times_mean_free_path_along_best_axis_1e-16_ohm_m2": 10.3, "resistivity_times_mean_free_path_along_worst_axis_1e-16_ohm_m2": 15.0}, "structure": {"cell": {"a": 3.347, "c": 33.645}, "sites": [["Mg", "4e", 0, 0, 0.1822], ["Mg", "4e", 0, 0, 0.4532], ["Ag", "4e", 0, 0, 0.0945], ["Ag", "4e", 0, 0, 0.2739], ["Zn", "2a", 0, 0, 0], ["Zn", "4e", 0, 0, 0.3646]], "relaxed_in": "r²SCAN", "starting_structure": "a calculated one from the Alexandria database"}, "ground_state": {"method": "r²SCAN", "program": "dft", "energy_above_hull_meV_per_atom": 57, "magnetic_order": "none"}, "notes_on_the_results": {"notes": ["The plasma frequency is 7.43 eV in the ab plane and 6.46 along c, with a root mean square of 7.12. On their own k-mesh, these sums have 0.27 states per eV and atom at the Fermi level.", "The resistivity times λ is 10.3 × 10⁻¹⁶ Ω m² in the ab plane and 15.0 along c, with a harmonic mean of 11.5.", "The remaining notes are on the crystal's structure and ground state.", "The crystal's relaxation began in space group Immm with 11 atoms in the primitive cell, and ended within 0.03 Å of the higher symmetry of space group I4/mmm."]}, "run_times": {"this_property": ["r²SCAN single point with band energies, 7 runs (11 atoms, 240 k-points): from 9 s (bands at 86 k-points) to 78 s (bands at 1,316 k-points) on 16 vCPUs (AMD EPYC), summing to 2.9 min.", "BoltzTraP2, band interpolation and Boltzmann transport, 4 runs (11 atoms, 5 bands): from 10 s (242 irreducible k-points) to 21 s (1,316 irreducible k-points) on 4 vCPUs (AMD EPYC), summing to 52 s.", "Together these used 50 vCPU-minutes."]}}